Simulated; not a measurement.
{"formula": "C12H16Cl3Cu3N4", "space_group": "P-1", "property": "refractive index and optical absorption", "method": {"name": "r²SCAN+rVV10 by independent particles, moved to HSE06's gap, without excitons, local fields, phonons or spin–orbit coupling", "program": "dft", "known_error": "In our tests on 54 crystals with direct gaps over 1.2 eV, it missed the refractive index measured below the gap by 3% on average, while Abbe numbers were about a quarter too high, and absorption near the edge was often only half the measured."}, "notes": ["Local fields would lower the index and the absorption most for light polarised perpendicular to its chains.", "The onsets share the error of HSE06's gap. In our tests on 80 compounds of Cu or Ag, HSE06 missed the measured gap by 0.35 eV on average, and was usually too narrow.", "Coordinates of k are in the reciprocal axes of the conventional cell.", "The remaining notes are on the crystal's structure and ground state.", "r²SCAN binds monovalent Cu in halides too weakly against divalent Cu and the metal, by 0.3 to 0.5 eV for each Cu atom in our tests against measurement. So it makes the real CuCl, CuBr and CuI unstable, and halides with less Cu too stable.", "r²SCAN+rVV10 puts Cu's and Ag's filled d levels too high, so such a compound's gap is typically 0.6 to 1.1 eV too narrow, and can close."], "structure": {"cell": {"a": 6.995, "b": 9.04, "c": 12.876, "alpha": 83.22, "beta": 85.95, "gamma": 82.18}, "sites": [["N", "2i", 0.0407, 0.2327, 0.014], ["N", "2i", 0.1247, 0.8652, 0.152], ["N", "2i", 0.3711, 0.2371, 0.4469], ["N", "2i", 0.4039, 0.8463, 0.3802], ["H", "2i", 0.0773, 0.6847, 0.5222], ["H", "2i", 0.0928, 0.733, 0.3837], ["H", "2i", 0.1424, 0.0098, 0.8209], ["H", "2i", 0.1621, 0.5568, 0.898], ["H", "2i", 0.1843, 0.0928, 0.5225], ["H", "2i", 0.2051, 0.5578, 0.4399], ["H", "2i", 0.2872, 0.0904, 0.9733], ["H", "2i", 0.3188, 0.5073, 1.0031], ["H", "2i", 0.2859, 0.6496, 0.6833], ["H", "2i", 0.3724, 0.6463, 0.9006], ["H", "2i", 0.3493, 0.4998, 0.6073], ["H", "2i", 0.3851, 0.0186, 0.6763], ["H", "2i", 0.4456, 0.5985, 0.1482], ["H", "2i", 0.4833, 0.7834, 0.1675], ["H", "2i", 0.476, 0.2796, 0.9591], ["H", "2i", 0.4744, 0.4453, 0.3162], ["Cu", "2i", 0.1583, 0.2803, 0.1356], ["Cu", "2i", 0.2123, 0.2719, 0.329], ["Cu", "2i", 0.2386, 0.9346, 0.2687], ["C", "2i", 0.0608, 0.0883, 0.8699], ["C", "2i", 0.141, 0.1341, 0.953], ["C", "2i", 0.1427, 0.7162, 0.0091], ["C", "2i", 0.171, 0.6771, 0.4509], ["C", "2i", 0.2275, 0.7691, 0.091], ["C", "2i", 0.2546, 0.6, 0.9488], ["C", "2i", 0.3168, 0.1403, 0.528], ["C", "2i", 0.3508, 0.7453, 0.4591], ["C", "2i", 0.4036, 0.5951, 0.635], ["C", "2i", 0.4324, 0.7155, 0.1131], ["C", "2i", 0.4273, 0.0996, 0.613], ["C", "2i", 0.4637, 0.7036, 0.5465], ["Cl", "2i", 0.0135, 0.8984, 0.6642], ["Cl", "2i", 0.0955, 0.479, 0.2286], ["Cl", "2i", 0.4385, 0.1226, 0.1675]], "relaxed_in": "r²SCAN+rVV10", "starting_structure": "a measured one from the Crystallography Open Database"}, "values": {"refractive_index_at_long_wavelengths": 1.89, "electronic_permittivity": 3.57, "refractive_index_at_589_nm": 2.03, "refractive_index_at_589_nm_by_polarisation": {"at 42° from a": 1.84, "at 24° from b": 1.86, "at 36° from c": 2.36}, "birefringence_at_long_wavelengths": 0.306, "birefringence_at_589_nm": 0.523, "abbe_number": null, "onset_of_direct_absorption_at_1_per_μm_eV": 2.53, "onset_above_band_gap_eV": 0.01, "onset_of_direct_absorption_at_10_per_μm_eV": 2.88, "direct_absorption_at_589_nm_per_μm": 0, "efficiency_of_an_ideal_solar_cell_0.5_μm_thick_by_direct_absorption_percent": 11.9}, "ground_state": {"method": "r²SCAN+rVV10", "program": "dft", "energy_above_hull_meV_per_atom": 209, "magnetic_order": "none"}, "notes_on_the_results": {"notes": ["Every transition is moved up by 1.23 eV, which makes the least direct gap 2.52 eV, as in HSE06. That is also its band gap.", "The transition across r²SCAN+rVV10's least direct gap, at the zone-boundary point k = (0.5, 0, 0), is weak: its Kane energy 2|p|²/m is 0.02 eV, as a mean over polarisations. That is summed over the 2 transitions within about 0.03 eV of the lowest. The first transition at that point whose mean Kane energy is 1 eV or more lies 2.67 eV higher.", "Some polarisation reaches 1 per μm at 2.52 eV, and at 2.86 eV all of them do, a spread of 0.34 eV. The first polarisation lies at 23° from c and the last at 45° from c, 66° apart.", "Up to 10 eV, the mean ε₂, smoothed by 0.1 eV, has 6 peaks, of which the lowest in energy and the most prominent are 3.1 at 3.0 eV, 3.8 at 5.2 eV, 3.3 at 6.5 eV and 3.0 at 8.8 eV.", "The mean index rises by 0.3392 from 656 to 486 nm, for an Abbe number of 3.1, which doesn't count, since the crystal absorbs at or near those wavelengths.", "Sunlight (AM1.5G) offers 6.0 mA/cm² above the band gap of 2.52 eV, of which a film 500 nm thick on a mirror, with no reflection at its front, absorbs 5.8. With only the radiative loss of a perfect absorber with that gap, a film's efficiency would be 11.9%.", "The remaining notes are on the crystal's structure and ground state.", "Its volume ends 8% smaller than in the measured structure from which it began. The calculation leaves out thermal and zero-point expansion."]}, "run_times": {"this_property": ["HSE06 single point with band energies (76 atoms, 12 k-points, bands at 7 k-points): 55 s on 32 vCPUs (AMD EPYC).", "r²SCAN+rVV10 single point with independent-particle optics (76 atoms, 24 k-points, 12-point k-mesh for the optics, 351 bands, k·p interpolation between the k-points): 60 s on 16 vCPUs (AMD EPYC).", "r²SCAN+rVV10 single point with independent-particle optics (76 atoms, 24 k-points, 1 k-point for the optics, 92 empty bands): 58 s on 16 vCPUs (AMD EPYC).", "Together these used 61 vCPU-minutes."]}}